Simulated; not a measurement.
{"material": "amorphous Ga₀.₇Ti₀.₃O₁N₀.₄₃ on monolayer MoS₂", "family": "amorphous insulators on monolayer channels", "design": {"channel": "MoS2", "host": "Ga", "guest": "Ti", "share": 0.3, "nitrogen": 0.3}, "what": "one periodic stack of amorphous Ga₀.₇Ti₀.₃O₁N₀.₄₃ and monolayer MoS₂, with two interfaces", "formula": "Ga38Mo12Ti16H8N24O57S24", "method": "A stack is periodic, with one perfect trigonal prismatic sheet of 12 formula units between the two faces of a film of the insulator. The film was melted and quenched alone by the learned potential PET-MAD, with every mass set to 25 u, and four hydrogens on each face, which extra anions balance (two H₂O in an oxide). Restraints kept it within 21 Å, the anions apart, and each hydrogen on an anion near its face. That potential, with D3's dispersion, laid the sheet on the film and set the stack's height. Then r²SCAN+rVV10 relaxed its atoms for up to about eight steps at Γ, and r²SCAN at one other k-point lined up the sheet and the film's middle by the potentials at their atoms. The insulator's edges are medians over 6 cells of the glass alone, which PET-MAD quenched and r²SCAN relaxed. They are from PBE0 with 1/ε∞ of exact exchange, in one snapshot of PET-MAD's zero-point and 300 K vibrations. The sheet is cut from the 2H crystal, as r²SCAN+rVV10 relaxes that. Its edges are the free sheet's in HSE06, each moved as spin–orbit coupling moves r²SCAN's. The code is our DFT code, but for the crystal, the spin–orbit shifts and the glass's ε∞, which are VASP's.", "check_against_measurements": {"summary": "This method failed its check, against 20 barriers for holes by photoemission on MoS₂ and WS₂ of one or more layers. A change of insulator was 1.31 eV off (root mean square), where 0.5 was allowed and predicting no change gives 1.28. The values were 1.0 eV off, and the worst, one each of TiO₂ and ZnO, 2.5 eV. Three changes of channel on silica were 0.95 eV off, against 0.57. Six conduction edges by internal photoemission were from 0.4 eV too low to 1.4 eV too high. These figures are from before hydrogen was tethered to the anions in the melt. The channel's gap, which the barrier for electrons subtracts, is unchecked, as are the density, the permittivity and the bonds.", "properties": {}}, "caveats": ["The barriers rest on the dipoles of the film's faces, which the potential and the assumed amount of hydrogen set, and the standard errors leave that out. The potential feels no long-range field, and nothing keeps a film unpolarised. So a stack's barriers are for the film's middle, between faces whose own can differ by 2 eV. An insulator that is grown on a sheet may meet it quite differently, and its screening of the sheet's gap isn't included.", "A stack has a gap if r²SCAN gives it over 0.3 eV at its one k-point. The others are averaged in, and the mean is unsound if they are the majority.", "By our own rule, a cell is partly crystallised if its cations' strongest Bragg peak is over half a perfect crystal's. Glassy ones have 0.15 to 0.4 of it, and some lie between.", "The hybrid's gaps of these glasses can miss those of real films by about 2 eV either way. Silica's is 9.9 eV against a measured 8.9 (Afanas'ev and Stesmans, 2000).", "The quick quench leaves defects in some films, such as molecules of water, or silicon with under four anions."], "this_stack": {"electron_barrier_ev": 1.069, "hole_barrier_ev": 1.007, "r2scan_gap_at_one_k_point_ev": 1.901}, "mean_of_all_stacks": {"electron_barrier_ev": 0.887, "hole_barrier_ev": 1.184, "percent_with_a_gap": 87.5}, "partly_crystallised": false, "strongest_bragg_peak_of_the_cations": 0.194, "closest_pair_across_without_hydrogen": {"atoms": "S–O", "angstrom": 2.85}, "hydrogens_on_no_anion": 0, "oxygens_with_two_or_more_hydrogens": 0, "quench_ps": 14.7, "structure_from_learned_potential": {"lattice_angstrom": [[11.0, 0.0, 0.0], [-5.5, 9.526, 0.0], [0.0, 0.0, 25.142]], "sites_fractional": [["Mo", 0.1464, 0.633, 0.0554], ["S", 0.814, 0.3013, 0.9927], ["S", 0.8117, 0.3006, 0.1162], ["Mo", 0.314, 0.9671, 0.0546], ["S", 0.9811, 0.6344, 0.9932], ["S", 0.9796, 0.6332, 0.117], ["Mo", 0.1473, 0.1336, 0.0554], ["S", 0.8141, 0.8003, 0.9934], ["S", 0.8139, 0.8006, 0.1172], ["Mo", 0.3143, 0.4662, 0.0556], ["S", 0.9804, 0.1324, 0.9933], ["S", 0.9795, 0.1329, 0.1173], ["Mo", 0.481, 0.8006, 0.0552], ["S", 0.1452, 0.4637, 0.9953], ["S", 0.1452, 0.4636, 0.1164], ["Mo", 0.4812, 0.3014, 0.0546], ["S", 0.1466, 0.9672, 0.9934], ["S", 0.1477, 0.9666, 0.117], ["Mo", 0.6477, 0.634, 0.0552], ["S", 0.3136, 0.3006, 0.9933], ["S", 0.3152, 0.3005, 0.1173], ["Mo", 0.8137, 0.9662, 0.0552], ["S", 0.4805, 0.6338, 0.9938], ["S", 0.481, 0.6349, 0.1172], ["Mo", 0.6466, 0.1335, 0.0543], ["S", 0.3139, 0.7994, 0.9935], ["S", 0.3145, 0.8013, 0.1169], ["Mo", 0.8135, 0.4681, 0.0546], ["S", 0.4801, 0.1342, 0.9924], ["S", 0.4804, 0.1348, 0.1158], ["Mo", 0.98, 0.7998, 0.0552], ["S", 0.6476, 0.4683, 0.993], ["S", 0.6475, 0.4675, 0.1167], ["Mo", 0.9781, 0.2975, 0.0552], ["S", 0.6473, 0.9662, 0.9932], ["S", 0.6474, 0.9682, 0.1167], ["O", 0.6104, 0.5214, 0.3378], ["N", 0.7113, 0.9189, 0.6367], ["Ti", 0.6012, 0.7048, 0.3331], ["Ti", 0.3747, 0.2267, 0.434], ["Ti", 0.9049, 0.6568, 0.7996], ["Ti", 0.9656, 0.9433, 0.7456], ["Ga", 0.6427, 0.8638, 0.7107], ["Ga", 0.3289, 0.5984, 0.7514], ["O", 0.9464, 0.0164, 0.4523], ["N", 0.1222, 0.1093, 0.7352], ["Ga", 0.7947, 0.5598, 0.2983], ["O", 0.5363, 0.1091, 0.2336], ["O", 0.7724, 0.6432, 0.8455], ["Ti", 0.0387, 0.959, 0.5089], ["Ga", 0.2616, 0.4127, 0.4353], ["N", 0.1868, 0.7543, 0.38], ["Ti", 0.8229, 0.0805, 0.4782], ["O", 0.8072, 0.9736, 0.7548], ["O", 0.0244, 0.6307, 0.8406], ["O", 0.321, 0.8809, 0.4945], ["O", 0.1787, 0.5856, 0.2168], ["N", 0.3357, 0.2156, 0.2825], ["N", 0.9659, 0.2429, 0.8373], ["N", 0.5643, 0.3404, 0.5678], ["O", 0.1681, 0.3528, 0.2538], ["N", 0.9789, 0.883, 0.6675], ["Ga", 0.9214, 0.6889, 0.6792], ["O", 0.6567, 0.931, 0.5158], ["Ga", 0.6086, 0.8052, 0.5747], ["Ga", 0.8557, 0.162, 0.7766], ["N", 0.8385, 0.498, 0.6564], ["N", 0.2579, 0.4397, 0.7941], ["O", 0.2979, 0.7359, 0.7935], ["O", 0.6359, 0.1324, 0.4816], ["O", 0.4252, 0.7287, 0.4573], ["O", 0.4732, 0.3896, 0.7564], ["O", 0.2251, 0.5384, 0.3942], ["Ga", 0.382, 0.6095, 0.5179], ["Ga", 0.8806, 0.1794, 0.3431], ["O", 0.1517, 0.7188, 0.5943], ["O", 0.0088, 0.371, 0.3356], ["O", 0.8897, 0.9061, 0.5515], ["Ti", 0.0541, 0.447, 0.2616], ["O", 0.248, 0.8953, 0.8763], ["Ga", 0.6742, 0.4593, 0.3987], ["Ti", 0.1146, 0.2944, 0.5568], ["N", 0.089, 0.4296, 0.6118], ["Ga", 0.6652, 0.7001, 0.4595], ["O", 0.0594, 0.5995, 0.301], ["Ti", 0.1076, 0.7934, 0.3134], ["O", 0.0376, 0.02, 0.2369], ["Ga", 0.6024, 0.1958, 0.5449], ["O", 0.9741, 0.5063, 0.4412], ["Ti", 0.2453, 0.8003, 0.7273], ["N", 0.2869, 0.6777, 0.6934], ["Ga", 0.4392, 0.1001, 0.6497], ["O", 0.5717, 0.9869, 0.7051], ["O", 0.533, 0.6889, 0.7404], ["N", 0.8844, 0.2441, 0.7035], ["N", 0.2014, 0.4568, 0.5017], ["O", 0.6672, 0.4046, 0.2595], ["O", 0.2073, 0.0346, 0.4302], ["N", 0.9851, 0.0937, 0.3271], ["Ga", 0.0662, 0.0601, 0.3918], ["N", 0.9413, 0.2332, 0.5164], ["Ti", 0.285, 0.2925, 0.7728], ["O", 0.5505, 0.2618, 0.3969], ["Ga", 0.6456, 0.4046, 0.6355], ["Ti", 0.3631, 0.7471, 0.3884], ["O", 0.4634, 0.0314, 0.5851], ["O", 0.3183, 0.3738, 0.578], ["Ga", 0.2337, 0.6253, 0.6232], ["Ga", 0.9149, 0.4265, 0.6047], ["O", 0.4397, 0.7256, 0.331], ["Ga", 0.915, 0.904, 0.2935], ["O", 0.8053, 0.1481, 0.412], ["Ga", 0.5034, 0.9266, 0.4777], ["Ga", 0.063, 0.3026, 0.67], ["Ti", 0.3198, 0.1957, 0.5579], ["N", 0.6812, 0.7763, 0.3954], ["N", 0.7189, 0.5514, 0.4646], ["O", 0.1624, 0.1748, 0.5183], ["O", 0.2691, 0.1807, 0.8294], ["Ti", 0.2068, 0.7193, 0.8578], ["Ti", 0.7792, 0.3466, 0.7216], ["N", 0.2106, 0.5658, 0.8918], ["Ga", 0.4942, 0.392, 0.2803], ["Ga", 0.6975, 0.2481, 0.2603], ["O", 0.1876, 0.9945, 0.5625], ["Ga", 0.2231, 0.9993, 0.825], ["O", 0.0308, 0.1575, 0.6199], ["O", 0.2437, 0.898, 0.2681], ["O", 0.4875, 0.9544, 0.403], ["Ga", 0.3749, 0.0805, 0.2596], ["N", 0.3282, 0.1849, 0.6381], ["N", 0.5984, 0.235, 0.688], ["Ga", 0.5294, 0.0938, 0.7543], ["O", 0.2161, 0.2506, 0.398], ["N", 0.431, 0.4119, 0.4553], ["Ga", 0.1867, 0.8571, 0.4413], ["O", 0.9098, 0.4849, 0.5366], ["O", 0.278, 0.9377, 0.673], ["O", 0.0446, 0.9019, 0.3476], ["Ga", 0.015, 0.4249, 0.4968], ["O", 0.813, 0.4768, 0.7707], ["O", 0.0271, 0.8779, 0.803], ["Ga", 0.1707, 0.0372, 0.6723], ["O", 0.0532, 0.7129, 0.7316], ["Ga", 0.3708, 0.3727, 0.6489], ["Ga", 0.9012, 0.9624, 0.6209], ["O", 0.4592, 0.5302, 0.2565], ["O", 0.3455, 0.9946, 0.771], ["O", 0.7121, 0.1753, 0.326], ["O", 0.7941, 0.6899, 0.7346], ["Ga", 0.6011, 0.5634, 0.7329], ["O", 0.8816, 0.3376, 0.2369], ["O", 0.4037, 0.7134, 0.5802], ["O", 0.7526, 0.2313, 0.597], ["Ga", 0.2719, 0.8836, 0.5649], ["Ga", 0.1295, 0.4089, 0.8464], ["O", 0.7274, 0.8119, 0.2837], ["O", 0.4092, 0.1713, 0.4981], ["N", 0.0254, 0.7943, 0.4833], ["N", 0.6999, 0.194, 0.7879], ["O", 0.8395, 0.5055, 0.3608], ["Ga", 0.15, 0.1846, 0.2806], ["Ga", 0.725, 0.1082, 0.6531], ["N", 0.5759, 0.6489, 0.5281], ["O", 0.9254, 0.7293, 0.2743], ["Ga", 0.902, 0.6058, 0.4856], ["O", 0.5607, 0.5071, 0.6594], ["Ga", 0.6283, 0.1405, 0.3964], ["Ga", 0.5628, 0.4668, 0.5159], ["O", 0.2466, 0.3795, 0.6945], ["Ti", 0.0543, 0.5358, 0.3742], ["H", 0.2222, 0.682, 0.2256], ["H", 0.5039, 0.5767, 0.2236], ["H", 0.2677, 0.423, 0.2472], ["H", 0.0674, 0.9854, 0.2072], ["H", 0.7852, 0.7042, 0.8754], ["H", 0.7054, 0.2439, 0.8224], ["H", 0.3011, 0.5742, 0.9062], ["H", 0.9013, 0.2133, 0.8694]]}, "structure_after_r2scan": {"lattice_angstrom": [[11.0, 0.0, 0.0], [-5.5, 9.526, 0.0], [0.0, 0.0, 25.142]], "sites_fractional": [["Mo", 0.0626, 0.5783, 0.0604], ["S", 0.7285, 0.2448, 0.9988], ["S", 0.7287, 0.2446, 0.1228], ["Mo", 0.2294, 0.9127, 0.0596], ["S", 0.8954, 0.5779, 0.9984], ["S", 0.8965, 0.5784, 0.1231], ["Mo", 0.0619, 0.0786, 0.0606], ["S", 0.7289, 0.7448, 0.9988], ["S", 0.7296, 0.745, 0.1233], ["Mo", 0.2285, 0.4113, 0.0609], ["S", 0.8949, 0.0778, 0.9986], ["S", 0.8957, 0.0783, 0.1233], ["Mo", 0.3958, 0.7458, 0.0608], ["S", 0.0612, 0.4102, 0.9987], ["S", 0.0616, 0.4111, 0.1222], ["Mo", 0.3955, 0.2452, 0.0607], ["S", 0.0613, 0.9117, 0.9981], ["S", 0.0632, 0.9115, 0.1219], ["Mo", 0.5631, 0.5783, 0.0611], ["S", 0.2288, 0.2452, 0.9984], ["S", 0.2288, 0.2448, 0.123], ["Mo", 0.7288, 0.9115, 0.0611], ["S", 0.3969, 0.5784, 0.9994], ["S", 0.3958, 0.5787, 0.1229], ["Mo", 0.5617, 0.0784, 0.061], ["S", 0.2293, 0.7456, 0.9982], ["S", 0.2288, 0.7474, 0.1219], ["Mo", 0.7294, 0.4117, 0.061], ["S", 0.3967, 0.0799, 0.9981], ["S", 0.3936, 0.0776, 0.1228], ["Mo", 0.8955, 0.7444, 0.0607], ["S", 0.563, 0.4121, 0.9988], ["S", 0.5622, 0.411, 0.1233], ["Mo", 0.8952, 0.2444, 0.0609], ["S", 0.5626, 0.9123, 0.9989], ["S", 0.5619, 0.9119, 0.1233], ["O", 0.639, 0.5387, 0.3359], ["N", 0.7324, 0.9339, 0.6352], ["Ti", 0.6209, 0.7191, 0.3285], ["Ti", 0.3991, 0.243, 0.4323], ["Ti", 0.9219, 0.6755, 0.7962], ["Ti", 0.9862, 0.9604, 0.7431], ["Ga", 0.6601, 0.875, 0.7086], ["Ga", 0.3444, 0.6085, 0.7501], ["O", 0.9686, 0.0315, 0.4512], ["N", 0.1423, 0.1273, 0.7327], ["Ga", 0.8211, 0.5749, 0.2962], ["O", 0.561, 0.1263, 0.2307], ["O", 0.7643, 0.6568, 0.83], ["Ti", 0.0614, 0.9746, 0.5086], ["Ga", 0.2856, 0.4295, 0.4335], ["N", 0.2128, 0.7721, 0.3778], ["Ti", 0.8462, 0.0966, 0.4768], ["O", 0.8266, 0.9867, 0.7518], ["O", 0.0217, 0.6491, 0.846], ["O", 0.3443, 0.8983, 0.493], ["O", 0.2082, 0.5895, 0.2149], ["N", 0.3627, 0.2316, 0.2823], ["N", 0.986, 0.247, 0.8357], ["N", 0.5868, 0.3555, 0.5664], ["O", 0.1891, 0.3613, 0.2535], ["N", 0.0018, 0.9, 0.6657], ["Ga", 0.9426, 0.704, 0.6758], ["O", 0.6811, 0.947, 0.5138], ["Ga", 0.6301, 0.8213, 0.5731], ["Ga", 0.8753, 0.1743, 0.7744], ["N", 0.8597, 0.5113, 0.6545], ["N", 0.2729, 0.451, 0.7936], ["O", 0.2909, 0.7322, 0.7942], ["O", 0.6593, 0.1481, 0.4801], ["O", 0.4477, 0.7455, 0.4562], ["O", 0.4915, 0.4022, 0.7554], ["O", 0.2514, 0.5561, 0.3916], ["Ga", 0.4032, 0.6262, 0.5164], ["Ga", 0.9048, 0.1955, 0.3419], ["O", 0.1726, 0.7359, 0.5936], ["O", 0.034, 0.3866, 0.3338], ["O", 0.9123, 0.921, 0.5506], ["Ti", 0.0767, 0.4581, 0.2606], ["O", 0.2642, 0.9039, 0.876], ["Ga", 0.7025, 0.4778, 0.3969], ["Ti", 0.1386, 0.3106, 0.5552], ["N", 0.1118, 0.4458, 0.6105], ["Ga", 0.6841, 0.7149, 0.4574], ["O", 0.0854, 0.6153, 0.298], ["Ti", 0.1311, 0.809, 0.3108], ["O", 0.0658, 0.0354, 0.2373], ["Ga", 0.6264, 0.2115, 0.5438], ["O", 0.0024, 0.5275, 0.4394], ["Ti", 0.2629, 0.8138, 0.7276], ["N", 0.3104, 0.6962, 0.6926], ["Ga", 0.4598, 0.1138, 0.6489], ["O", 0.5945, 0.002, 0.704], ["O", 0.5506, 0.7017, 0.7399], ["N", 0.9066, 0.2587, 0.7019], ["N", 0.2243, 0.4729, 0.4999], ["O", 0.6929, 0.419, 0.2576], ["O", 0.233, 0.0515, 0.4275], ["N", 0.0085, 0.108, 0.3267], ["Ga", 0.0898, 0.0746, 0.391], ["N", 0.9671, 0.2501, 0.5145], ["Ti", 0.3036, 0.3057, 0.7715], ["O", 0.5768, 0.2806, 0.3961], ["Ga", 0.665, 0.4179, 0.6351], ["Ti", 0.3907, 0.7636, 0.3854], ["O", 0.4847, 0.048, 0.5838], ["O", 0.3402, 0.3884, 0.5767], ["Ga", 0.2551, 0.6421, 0.6223], ["Ga", 0.9361, 0.44, 0.6027], ["O", 0.4597, 0.7421, 0.3258], ["Ga", 0.9381, 0.9192, 0.2928], ["O", 0.8303, 0.1657, 0.4107], ["Ga", 0.5262, 0.9423, 0.4757], ["Ga", 0.0855, 0.318, 0.6685], ["Ti", 0.3437, 0.2118, 0.5563], ["N", 0.6906, 0.784, 0.3923], ["N", 0.7435, 0.5702, 0.4628], ["O", 0.1852, 0.1898, 0.5169], ["O", 0.289, 0.1915, 0.827], ["Ti", 0.2079, 0.7237, 0.8592], ["Ti", 0.8041, 0.3639, 0.7195], ["N", 0.2091, 0.569, 0.8937], ["Ga", 0.5218, 0.4075, 0.28], ["Ga", 0.7226, 0.2624, 0.2582], ["O", 0.2112, 0.0107, 0.5615], ["Ga", 0.2447, 0.0106, 0.824], ["O", 0.0534, 0.1733, 0.6181], ["O", 0.2666, 0.9167, 0.2662], ["O", 0.513, 0.9708, 0.401], ["Ga", 0.4006, 0.0971, 0.2578], ["N", 0.3508, 0.2014, 0.6366], ["N", 0.6199, 0.2495, 0.6866], ["Ga", 0.5517, 0.1099, 0.7523], ["O", 0.2403, 0.2671, 0.3963], ["N", 0.4532, 0.4265, 0.4548], ["Ga", 0.2112, 0.8737, 0.4395], ["O", 0.9305, 0.4987, 0.5345], ["O", 0.2982, 0.9539, 0.6738], ["O", 0.066, 0.9137, 0.3471], ["Ga", 0.039, 0.442, 0.4949], ["O", 0.8449, 0.4923, 0.7682], ["O", 0.0504, 0.8939, 0.7993], ["Ga", 0.192, 0.0534, 0.6699], ["O", 0.0712, 0.726, 0.7295], ["Ga", 0.3931, 0.3892, 0.6481], ["Ga", 0.9224, 0.9786, 0.6198], ["O", 0.4886, 0.5491, 0.2578], ["O", 0.3695, 0.0027, 0.7719], ["O", 0.736, 0.1917, 0.3244], ["O", 0.8146, 0.7035, 0.7302], ["Ga", 0.6215, 0.5786, 0.7343], ["O", 0.9057, 0.3479, 0.2345], ["O", 0.4249, 0.7309, 0.5785], ["O", 0.775, 0.2449, 0.5956], ["Ga", 0.2945, 0.8986, 0.5632], ["Ga", 0.1449, 0.4167, 0.8465], ["O", 0.7513, 0.831, 0.2813], ["O", 0.4321, 0.1865, 0.4963], ["N", 0.0496, 0.8119, 0.4815], ["N", 0.7217, 0.2083, 0.7862], ["O", 0.8679, 0.5233, 0.3589], ["Ga", 0.1759, 0.1979, 0.2817], ["Ga", 0.7465, 0.1228, 0.6525], ["N", 0.5972, 0.6643, 0.5268], ["O", 0.9488, 0.7453, 0.2723], ["Ga", 0.9264, 0.6229, 0.484], ["O", 0.5824, 0.5216, 0.6595], ["Ga", 0.6529, 0.158, 0.3952], ["Ga", 0.5877, 0.4838, 0.5147], ["O", 0.2698, 0.3984, 0.6936], ["Ti", 0.0811, 0.5551, 0.372], ["H", 0.2788, 0.6812, 0.2274], ["H", 0.5231, 0.5914, 0.2235], ["H", 0.2868, 0.4328, 0.2459], ["H", 0.0967, 0.9958, 0.2097], ["H", 0.748, 0.6382, 0.8675], ["H", 0.7272, 0.2569, 0.8211], ["H", 0.2873, 0.5737, 0.9168], ["H", 0.9188, 0.213, 0.8671]]}, "definitions": "The barrier for holes is the channel's valence edge less the insulator's, and that for electrons is the insulator's conduction edge less the channel's. By our own rule, the glass's valence edge passes over one filled level for every 20 anions, which in oxides usually puts it 0.2 to 0.7 eV under the highest, and with nitrogen can put it further. Its conduction edge passes over up to as many empty levels that are spread over fewer than ten atoms.", "run_times": ["r²SCAN and HSE06 on the channel in our DFT code, 2 runs (3 to 12 atoms): 8 to 30 s each on 16 vCPUs (AMD EPYC, Intel Xeon).", "melt, quench and vibrations of the glass with PET-MAD, 6 runs (122 atoms): 1,941 to 3,144 s each on 4 vCPUs (AMD EPYC).", "r²SCAN relaxation of the glass in our DFT code, 6 runs (122 atoms): 311 to 630 s each on 16 vCPUs (AMD EPYC, Intel Xeon).", "levels of the glass in our DFT code, once with HSE06 and twice with dielectric-dependent PBE0, 6 runs (122 atoms): 480 to 1,030 s each on 16 vCPUs (AMD EPYC, Intel Xeon).", "melt and quench of the film with PET-MAD, 16 runs (143 atoms): 1,013 to 3,450 s each on 4 vCPUs (AMD EPYC, Intel Xeon).", "relaxation of the sheet on the film with PET-MAD and D3, 16 runs (179 atoms): 455 to 919 s each on 4 vCPUs (AMD EPYC).", "r²SCAN+rVV10 relaxation of the stack in our DFT code, 16 runs (179 atoms): 74 to 144 s each on 16 vCPUs (AMD EPYC, Intel Xeon)."]}